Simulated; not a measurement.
{"formula": "Ra2MnZrO6", "space_group": "Fm-3m", "property": "band gap", "method": {"name": "HSE06, without phonons or spin–orbit coupling, but for the values that name the coupling", "program": "dft", "known_error": "In our tests on 44 magnetic insulators of 3d metals, HSE06 missed the measured gap, mostly an edge of absorption, by 0.7 eV on average, and was usually too wide."}, "notes": ["Whether the gap is direct is judged in the zone of the magnetic cell, which is twice as large as the crystal's primitive cell and folds its bands.", "Excitations within a partly filled d shell can absorb light far below this gap.", "That is with the moments along c, and is only an estimate, since a magnet's band edges may be other states in the two methods.", "The remaining notes are on the crystal's structure and ground state.", "Nearly all the compounds of Ra from which the hull is built are copies of like elements' compounds, so a missing competing phase is likelier than usual.", "r²SCAN+U can choose the wrong magnetic order, or give one to a crystal that really has none."], "caution": "The crystal's structure or ground state is in some doubt; see the notes after the results.", "values": {"band_gap_eV": 3.18, "gap_type": "direct", "least_direct_gap_eV": 3.18, "band_gap_with_spin_orbit_eV": 3.03, "sizes_of_the_largest_moments_within_atomic_spheres_μB": {"Mn": 2.72}}, "structure": {"cell": {"a": 8.19}, "sites": [["Ra", "8c", 0.25, 0.25, 0.25], ["Mn", "4a", 0, 0, 0], ["Zr", "4b", 0.5, 0.5, 0.5], ["O", "24e", 0.2402, 0, 0]], "relaxed_in": "r²SCAN+U (U = 1.7 eV on Mn)", "starting_structure": "a guess, made by putting other elements into a known structure and scaling its cell"}, "ground_state": {"method": "r²SCAN+U", "program": "dft", "energy_above_hull_meV_per_atom": 81, "band_gap_eV": 2.09, "band_gap_with_spin_orbit_eV": 1.94, "magnetic_order": "antiferromagnetic"}, "notes_on_the_results": {"notes": ["The gap with spin–orbit coupling is HSE06's, less the 0.15 eV that the coupling takes from the gap in r²SCAN+U on this structure.", "The remaining notes are on the crystal's structure and ground state.", "In rougher runs, whose k-points may differ, another magnetic order lies only 1.9 meV per Mn above the one that is given, and has a gap in r²SCAN+U that is about 0.5 eV narrower."]}, "run_times": {"this_property": ["HSE06 single point with band energies (20 atoms, 25 k-points, bands at 6 k-points, spin-polarised): 45 s on 32 vCPUs (Intel Xeon)."]}}